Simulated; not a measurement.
{"formula": "Ni2RhZn", "space_group": "I4/mmm", "property": "magnetic ground state among collinear orders", "method": {"name": "r²SCAN", "program": "dft", "known_error": "On metals of V to Ni other than oxides and halides in our tests, it told rightly whether a magnet has a net moment or is an antiferromagnet in 82 of 96, made strong magnets' net moments 14% too large on average, and gave moments to 13 of 22 that have no magnetic order. Its competing phases and elements may have used any of our builds. Put on one zero, their energies agreed within 0.13 meV per atom in nine of ten, but about one magnetic run in fifty ended in another state."}, "notes": ["The moments are spins alone, and a site's is that within a sphere whose radius is about 0.4 of its atom's shortest bond.", "Moments that are too large can reverse the polarisation's sign, as they do in iron.", "In our tests r²SCAN made most magnetic metals' net moments too large, a few by over half. A weak moment can be several times too large, and even a large one may not be real."], "caution": "Some of these results are doubtful; see the notes after them.", "structure": {"cell": {"a": 3.629, "c": 7.282}, "sites": [["Ni", "4d", 0, 0.5, 0.25], ["Rh", "2a", 0, 0, 0], ["Zn", "2b", 0, 0, 0.5]], "relaxed_in": "r²SCAN", "starting_structure": "a calculated one from the Alexandria database"}, "values": {"magnetic_order": "ferromagnetic", "kind_of_order_is_decided_in_this_method": true, "net_moment_μB_per_formula_unit": 1.48, "magnetisation_T": 0.36, "site_moments_μB": {"Ni": 0.6, "Rh": 0.43}, "spin_polarisation_at_fermi_level_percent": -15, "list_of_orders": [{"order": "parallel spins", "energy_meV_per_magnetic_atom": 0}, {"order": "spins opposed in 1/4 of the Ni–Ni pairs at 2.57 Å and half at 3.63 Å (0.3 μB on Rh)", "energy_meV_per_magnetic_atom": 29}, {"order": "spins opposed in none of the Ni–Ni pairs at 2.57 Å and 1/3 at 3.63 Å (0.4 μB on Ni and no moment on Rh)", "energy_meV_per_magnetic_atom": 39}, {"order": "spins opposed in half of the Ni–Ni pairs at 2.57 Å and all at 3.63 Å (0.4 μB on Ni and no moment on Rh)", "energy_meV_per_magnetic_atom": 43}]}, "ground_state": {"method": "r²SCAN", "program": "dft", "energy_above_hull_meV_per_atom": 85}, "notes_on_the_results": {"notes": ["By their coarse meshes of k-points, the list's energies can be several meV off.", "The polarisation is averaged over about 0.1 eV, and is negative since it favours the minority spin.", "This is the lowest state found from 11 collinear starts. The list's distances and energies, per Ni or Rh atom, are from rougher runs with fewer k-points, on the structure relaxed from parallel spins. With the two compared states relaxed and with the full k-points, the best other state of short period (spins opposed in none of the pairs at 2.57 Å and 1/3 at 3.63 Å) lies 39 meV per Ni or Rh atom higher. An order that turns over less often, as with two layers up and two down, or unevenly, as with one spin in four, lies closer to parallel spins, at +29 meV per Ni or Rh atom in the rougher runs, but isn't counted as the best other state. The list leaves out further states, from +44 up."]}}